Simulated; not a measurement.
{"formula": "ZnCr2PaO8", "space_group": "F222", "property": "effective masses", "method": {"name": "r²SCAN+U without spin–orbit coupling or phonons, as the bare bands' conductivity masses, averaged over each edge's carriers at 300 K", "program": "The DFT code and BoltzTraP2 26.3.1"}, "notes": ["A carrier's mass is the harmonic mean over directions.", "The distance to the next band is the least at one k-point, among the states within 0.1 eV of the edge.", "A density-of-states mass is that of one band with both spins which would hold as many carriers.", "The moments are held in their order, which a real crystal may have lost at 300 K. Another order, even of nearly the same energy, can halve or double a heavy mass.", "Values are capped at 50 mₑ. A heavier mass is only rough, and the interpolation's noise can make it far too light.", "These masses can depend strongly on the U, and with the same U two codes differed by a quarter in one of our tests. Real carriers in such a crystal may hop as small polarons, which are left out.", "In reality an actinide's 5f bands are much changed by spin–orbit coupling and by correlation, which are left out, so the figures for any edge that is made of them are only a rough guide.", "Coordinates of k are in the reciprocal axes of the conventional cell.", "The remaining notes are on the crystal's structure and ground state.", "Few compounds of Pa have been made, so a missing competing phase is likelier than usual.", "r²SCAN+U can choose the wrong magnetic order, or give one to a crystal that really has none.", "With a U, an order of the d orbitals can distort a crystal far more than it really does."], "caution": "Some of these results are doubtful; see the notes after them.", "structure": {"cell": {"a": 6.387, "b": 9.67, "c": 9.682}, "sites": [["Zn", "4a", 0, 0, 0], ["Cr", "4b", 0, 0, 0.5], ["Cr", "4d", 0.25, 0.25, 0.75], ["Pa", "4c", 0.25, 0.25, 0.25], ["O", "16k", 0.077, 0.1512, 0.8413], ["O", "16k", 0.1771, 0.0986, 0.4046]], "relaxed_in": "r²SCAN+U (U = 1 eV on Cr)", "starting_structure": "a calculated one from the Alexandria database"}, "values": {"electron_mass_mₑ": 14, "electron_masses_by_direction_mₑ": {"along a": 8.7, "along b": 15, "along c": 32}, "electron_density_of_states_mass_mₑ": 10, "effective_density_of_conduction_states_at_300_K_per_cm3": 8e+20, "conduction_bottom_at": "zone-boundary point k = (0, 0, 1)", "distance_to_the_next_conduction_band_of_its_spin_eV": 0.5, "distance_to_the_conduction_bottom_of_the_other_spin_eV": 0.8, "hole_mass_mₑ": 4.4, "hole_masses_by_direction_mₑ": {"along a": 1.6, "along c": 19, "along b": "over 50"}, "hole_density_of_states_mass_mₑ": 9.4, "effective_density_of_valence_states_at_300_K_per_cm3": 7.2e+20, "valence_top_at": "zone-boundary point k = (0.5, 0.5, 0.5)", "distance_to_the_next_valence_band_of_its_spin_eV": 0.05, "distance_to_the_valence_top_of_the_other_spin_eV": 1.85}, "ground_state": {"method": "r²SCAN+U", "program": "dft", "energy_above_hull_meV_per_atom": 181, "magnetic_order": "ferromagnetic"}, "notes_on_the_results": {"notes": ["Holes, whose edge lies at the zone-boundary point k = (0.5, 0.5, 0.5): 1.63 mₑ along a, 19.2 along c and 69 along b, with a harmonic mean of 4.41. Their density-of-states mass, that of one band with both spins which would hold as many carriers as all their valleys do, is 9.42 mₑ. At the edge's own wavevector, the next band of its spin lies 0.44 eV lower. Among the states within 0.1 eV of the edge, that vertical distance falls to about 0.05 eV. The other spin's edge lies about 1.85 eV lower.", "HSE06 puts the conduction bottom at Γ, so the electrons' masses may differ from these.", "HSE06 puts the valence top at zone-boundary point k = (0, 1, 1), so the holes' masses may differ from these.", "The gap of these bands, 0.57 eV, is well under HSE06's, 2.14, but HSE06 can overstate the gaps of such compounds, so either may be the nearer.", "The real crystal may be a metal, without these band edges.", "The remaining notes are on the crystal's structure and ground state.", "The crystal's relaxation began in space group I-4m2 with 12 atoms in the primitive cell, and didn't keep that symmetry.", "In our tests on oxides of tetravalent or pentavalent Cr, so narrow a gap in r²SCAN with a U was typically a quarter of HSE06's. So it may be several times too narrow, though the only one that we could set against measurement was too wide."], "on_the_method": {"known_error": "We have no test on magnets or on bands as narrow as its electrons' and holes', whose masses depend strongly on the functional and the U, and whose real carriers often hop as small polarons."}}, "run_times": {"this_property": ["r²SCAN+U single point with band energies, 5 runs (12 atoms, 256 k-points, spin-polarised): from 22 s (bands at 64 k-points) to 98 s (bands at 320 k-points) on 16 vCPUs, summing to 4.0 min.", "r²SCAN+U single point with band energies (12 atoms, 256 k-points, bands at 1 k-point, spin-polarised): 65 s on 4 vCPUs (AMD EPYC).", "BoltzTraP2, band interpolation and Boltzmann transport (12 atoms, 4 bands, 375 irreducible k-points): 6 s on 4 vCPUs (Intel Xeon).", "Together these used 68 vCPU-minutes."]}}